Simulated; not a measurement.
{"formula": "Ba2HfS4", "space_group": "I4/mmm", "property": "relaxed structure and formation energy", "method": {"name": "r²SCAN+rVV10", "program": "dft", "known_error": "On compounds with a large volume per atom in our tests, it missed measured formation enthalpies by 0.06 eV per atom and volumes by 1.7% on average. Its competing phases and elements may have used any of our builds. Put on one zero, their energies agreed within 0.13 meV per atom in nine of ten, but about one magnetic run in fifty ended in another state."}, "notes": ["A learned potential took the relaxation's first steps, and DFT finished it. No distortion of lower symmetry was looked for, except any that an order of spins or orbitals brings, so the crystal may be unstable against one.", "The values with spin–orbit coupling rest on a further run, with no atom moved. All the others leave it out.", "The hull is built from a list of measured and predicted phases of these elements, in the same method. Most of those were relaxed by a learned potential and then loosely by DFT, which in a few left the potential's cell as it was.", "In our tests the cohesive energies of 22 transition metals missed by 0.4 eV per atom on average, and a compound carries its elements' errors in proportion.", "A label such as S1 counts that element's sites, in the structure's order.", "The formation energy is relative to bcc Ba, hcp Hf and orthorhombic S₈.", "The gap in r²SCAN+rVV10 is typically 20 to 30% too narrow, by our tests."], "structure": {"cell": {"a": 4.924, "c": 15.735}, "sites": [["Ba", "4e", 0, 0, 0.3579], ["Hf", "2a", 0, 0, 0], ["S", "4c", 0, 0.5, 0], ["S", "4e", 0, 0, 0.1626]], "relaxed_in": "r²SCAN+rVV10", "before_relaxation": {"source": "a calculated one from the Materials Project", "space_group": "I4/mmm", "cell": {"a": 4.947, "c": 15.853}, "sites": [["Ba", "4e", 0, 0, 0.3578], ["Hf", "2a", 0, 0, 0], ["S", "4c", 0, 0.5, 0], ["S", "4e", 0, 0, 0.1614]]}}, "values": {"formation_energy_eV_per_atom": -2.26, "energy_above_hull_meV_per_atom": 1, "cohesive_energy_eV_per_atom": 5.61, "band_gap_eV": 1.14, "gap_is_direct": false, "least_direct_gap_eV": 1.27, "density_g_per_cm3": 5.06, "volume_Å3_per_atom": 27.25, "magnetic_order": "none", "formation_energy_with_spin_orbit_eV_per_atom": -2.259, "band_gap_with_spin_orbit_eV": 1.13, "least_direct_gap_with_spin_orbit_eV": 1.2, "dimensions_of_bonding": 3, "is_polar": false, "nearest_neighbours_Å": {"Hf–S": 2.46, "Ba–S": 3.07}, "neighbours": {"Ba": "9 S (1 at 3.07, 4 at 3.33 and 4 at 3.50 Å)", "Hf": "6 S (4 at 2.46 and 2 at 2.56 Å) [HfS₆ octahedron]", "S1": "2 Hf at 2.46 Å (180° apart) and 4 Ba at 3.33 Å", "S2": "1 Hf at 2.56 Å and 5 Ba (1 at 3.07 and 4 at 3.50 Å)"}, "lowest_mixture_of_other_formulas": [{"formula": "Ba4HfS6", "space_group": "R-3c", "share_of_atoms": 0.524, "formation_energy_eV_per_atom": -2.35, "structure_is_by_analogy": true}, {"formula": "BaHfS3", "space_group": "Pnma", "share_of_atoms": 0.476, "formation_energy_eV_per_atom": -2.164, "structure_is_from": "the Materials Project"}], "energy_above_that_mixture_meV_per_atom": 1}, "notes_on_the_results": {"notes": ["Through its 9 S, Ba shares faces with 5 Ba and 4 Hf, edges with 4 Ba, and corners with 8 Ba and 1 Hf. Through its 6 S, Hf shares faces with 8 Ba, and corners with 2 Ba and 4 Hf (Hf–S–Hf 180°).", "Learned potentials relaxed some other structures of this formula and put them higher, and DFT didn't calculate them. The nearest is in space group Pnma, and is estimated to lie about 95 meV per atom higher.", "The relaxed crystal is itself among the listed phases, one from the Materials Project, and the Materials Project or the COD lists a sample in its space group.", "No moments survive from a start with parallel spins.", "The band gap is indirect, from the zone-boundary point k = (0.5, 0.5, 0) to Γ. The least direct gap lies at Γ. Here k is in the reciprocal axes of the conventional cell."]}, "run_times": {"relaxation_and_ground_state": ["r²SCAN+rVV10 single point, 3 runs (7 atoms): from 7 s (32 k-points) to 11 s (243 k-points) on 4 vCPUs (AMD EPYC), summing to 27 s.", "r²SCAN+rVV10 relaxation (7 atoms, 75 k-points, 5 steps): 12 s on 4 vCPUs (AMD EPYC).", "r²SCAN+rVV10 single point with band energies, 4 runs (7 atoms, 75 k-points): from 9 s (bands at 14 k-points) to 11 s (bands at 39 k-points) on 4 vCPUs (AMD EPYC), summing to 38 s.", "r²SCAN+rVV10+SOC single point with band energies (7 atoms, 32 k-points, bands at 8 k-points): 12 s on 4 vCPUs (AMD EPYC).", "Together these used 5.9 vCPU-minutes."]}}